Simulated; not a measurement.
{"formula": "SrMnPuO6", "space_group": "P-31c", "property": "magnetic ground state among collinear orders", "method": {"name": "r²SCAN", "program": "dft", "known_error": "On compounds of Ce, Yb and the actinides in our tests, it told rightly whether a magnet has a net moment or is an antiferromagnet in 29 of 41, and gave moments to 30 of 43 that have no magnetic order."}, "notes": ["The moments are spins alone, and a site's is that within a sphere whose radius is about 0.4 of its atom's shortest bond.", "The values with spin–orbit coupling rest on a further run, with no atom moved and the spins started along c. All the others leave it out. A small change in an actinide's spin doesn't show that the coupling matters little.", "A partly filled 5f shell has several states in r²SCAN, and a calculation can end in one that is up to 0.1 eV per atom above the lowest, with another gap and another ranking of the magnetic orders.", "The moments on plutonium are the spins alone, without the orbital moment, which opposes the spin and is usually as large or larger. The real moments on plutonium, and their order, may be quite different, or they may vanish.", "r²SCAN puts the filled 5f levels of plutonium too high and the empty ones too low, so the real gap may be much wider than r²SCAN's, as it was by 1.5 to 2 eV in our tests of three dioxides."], "caution": "Some of these results are doubtful; see the notes after them.", "values": {"magnetic_order": "ferromagnetic", "kind_of_order_is_decided_in_this_method": false, "net_moment_μB_per_formula_unit": 5.0, "magnetisation_T": 0.45, "site_moments_μB": {"Mn": 2.44, "Pu": 2.09, "O": [-0.02, -0.06, -0.09]}, "with_spin_orbit": {"sizes_of_spin_moments_μB": {"Mn": 2.44, "Pu": 1.91}, "net_spin_moment_μB_per_formula_unit": 4.88}, "without_it_on_the_same_k_points": {"sizes_of_spin_moments_μB": {"Mn": 2.44, "Pu": 2.09}, "net_spin_moment_μB_per_formula_unit": 5.0}, "list_of_orders_from_another_structure_or_filling": [{"order": "parallel spins", "energy_meV_per_magnetic_atom": 0}, {"order": "spins opposed in none of the Mn–Pu pairs at 3.04 Å and all at 5.34 Å", "energy_meV_per_magnetic_atom": 0.1}, {"order": "spins opposed in 1/3 of the Mn–Pu pairs at 3.04 Å and half at 5.34 Å", "energy_meV_per_magnetic_atom": 12.8}, {"order": "spins opposed in 1/3 of the Mn–Pu pairs at 3.04 Å and none at 5.34 Å", "energy_meV_per_magnetic_atom": 20}, {"order": "spins opposed in all of the Mn–Pu pairs at 3.04 Å and none at 5.34 Å", "energy_meV_per_magnetic_atom": 48}, {"order": "Mn opposed to Pu (spins opposed in all of the Mn–Pu pairs at 3.04 Å and all at 5.34 Å)", "energy_meV_per_magnetic_atom": 49}]}, "structure": {"cell": {"a": 5.268, "c": 10.683}, "sites": [["Sr", "2b", 0, 0, 0], ["Mn", "2c", "1/3", "2/3", 0.25], ["Pu", "2d", "2/3", "1/3", 0.25], ["O", "12i", 0.0222, 0.382, 0.1498]], "relaxed_in": "r²SCAN", "starting_structure": "a calculated one from the Alexandria database"}, "ground_state": {"method": "r²SCAN", "program": "dft", "energy_above_hull_meV_per_atom": 62}, "notes_on_the_results": {"notes": ["By their coarse meshes of k-points, the list's energies can be several meV off.", "The runs in the list of orders had another structure, spin state or filling of the orbitals than the ground state, so their energies don't measure the coupling of its spins.", "The magnetic order is undecided, since the lowest states are too close to rank with confidence. One of them has opposed spins and no net moment, and the values are for another.", "This is the lowest state found from 32 collinear starts. The list's distances and energies, per Mn or Pu atom, are from rougher runs with fewer k-points, on one structure close to the final one. With the two compared states relaxed and with the full k-points, the best other state lies 0.1 meV per Mn or Pu atom higher. The list leaves out further states, from +25 up.", "Parallel spins gain 114 meV per Mn or Pu atom on leaving the crystal's symmetry, under which the electrons share a degenerate level's orbitals equally. That comes from filling some of those orbitals rather than others, together with the distortion, and mostly from the filling if the atoms hardly move.", "A distortion to a lower symmetry strains the crystal by up to 0.5% and shifts atoms by up to 0.05 Å, which is averaged out in the structure that is given. Before that averaging, Mn has 6 O (2 at 1.85, 2 at 1.90 and 2 at 1.96 Å); Pu has 6 O (2 at 2.01, 2 at 2.06 and 2 at 2.11 Å)."]}}